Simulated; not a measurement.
{"formula": "ZrWB2", "space_group": "Amm2", "property": "optical response and colour of a metal", "method": {"name": "r²SCAN", "program": "dft", "known_error": "In our tests on 21 metals, its reflectance near 633 nm missed the measured one by 4 percentage points in the median, but by 19 to 28 in copper, TiN and AuAl₂, and in an earlier test by 38 in VN."}, "notes": ["The spectrum is that of independent particles, without local fields or spin–orbit coupling. The free electrons' damping isn't calculated, but taken as 0.1 eV. The transitions between bands are smeared by 0.1 eV, and their lifetimes, which would smooth peaks and dips, are left out.", "A reflectance is a flat surface's at normal incidence, and the colour is that of its mirror reflection in daylight. They and ε are means over polarisations. The film is free-standing and has that mean ε, and the sunlight is AM1.5G. The sphere is far smaller than the wavelength, and a value for a range is a mean over photon energy.", "The lowest plasmon is taken as the first energy at which ε₁ rises through zero with an ε₂ under 2, or under 5 if that zero is sharp. The strongest peak of energy loss can lie far higher. Over 8 eV ε₁ often grazes zero, so the plasmon can be many eV wide, and another zero could have counted. Its energy hasn't been tested against measurement."], "values": {"unscreened_plasma_energy_of_free_electrons_eV": 3.33, "least_unscreened_plasma_energy_over_polarisations_eV": 2.9, "polarisation_of_plasmon_and_onset": "along a", "lowest_plasmon_eV": 22.04, "interband_onset_eV": null, "reflectance_percent": {"450 nm": 46, "550 nm": 53, "633 nm": 56, "650 nm": 57}, "permittivity_at_633_nm": {"ε1": 1.7, "ε2": 23}, "interband_ε2": {"0.5 eV": 40, "0.75 eV": 46, "1 eV": 43, "1.25 eV": 34, "1.5 eV": 32, "2 eV": 22, "3 eV": 14, "5 eV": 17}, "colour_CIELAB": {"L*": 78, "a*": 0, "b*": 7, "C*": 7}, "sunlight_absorbed_by_an_opaque_piece_percent": 44, "daylight_through_a_10_nm_film_percent": 23, "width_of_hyperbolic_range_eV": 0.0, "absorption_of_a_small_sphere_in_water_um2_per_um3": {"400 to 700 nm": 14, "700 to 1350 nm": 3.6}, "mean_interband_ε2_from_800_to_2500_nm": 40}, "structure": {"cell": {"a": 3.169, "b": 3.283, "c": 8.994}, "sites": [["Zr", "2a", 0, 0, 0], ["W", "2b", 0.5, 0, 0.2871], ["B", "2a", 0, 0, 0.7103], ["B", "2b", 0.5, 0, 0.6049]], "relaxed_in": "r²SCAN", "starting_structure": "a guess, made by putting other elements into a known structure and scaling its cell"}, "ground_state": {"method": "r²SCAN", "program": "dft", "energy_above_hull_meV_per_atom": 145, "magnetic_order": "none"}, "notes_on_the_results": {"notes": ["The free electrons' plasma energy is 3.33 eV (3.8 along a, 2.9 along b and 3.2 along c). The plasmon is given for light polarised along a, where the crystal conducts best. That polarisation's ε₁ first rises through zero at 0.37 eV, but with an ε₂ of 53 that is too damped to count as a plasmon. The lowest zero that is sharp, or has little loss, is the plasmon at 22.04 eV.", "Up to 8 eV, the mean ε₂ of the transitions between bands has local peaks of 46 at 0.7 eV and 17 at 5.0 eV. For light polarised along a, the ε₂ of the transitions between bands is already over 1 at 0.3 eV, the lowest energy that is looked at, so no onset is given. A clear window, in which it stays under 1 just above the plasmon, is looked for only where the plasmon lies under 5 eV.", "At 633 nm, by axis, ε is −5.7 + 18i along a, 5.8 + 25i along b and 5.0 + 25i along c. Depending on the polarisation, it reflects 59% along a, 54% along b and 55% along c, a contrast of 5 points.", "The absorption of a small sphere of it in water has no strong, clear peak between 0.5 and 5 eV, but rises to 31 μm² per μm³ by 5 eV. The sphere's plasmon needs ε₁ near −3.5 and a small ε₂.", "From 0.90 eV to 2.73 eV, ε₁ is negative for one polarisation and positive for another, and that is the widest of several such stretches. But to count as hyperbolic it has to be larger in size than ε₂ in both, and no such range is 0.05 eV wide. Within that stretch it comes nearest at 1.36 eV, where ε is −12 + 34i along a, 15 + 31i along b and 21 + 33i along c."]}, "run_times": {"this_property": ["r²SCAN single point with independent-particle optics (4 atoms, 1,350 k-points, 675-point k-mesh for the optics, 43 bands, k·p interpolation between the k-points): 37 s on 4 vCPUs (AMD EPYC)."]}}